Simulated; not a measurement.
{"formula": "MgAl2S4", "space_group": "R-3m", "property": "point defect", "of": {"defect": "Gd on Mg's site"}, "method": {"name": "HSE06 supercell at one k-point, with the atoms held where r²SCAN+rVV10 left them after a search in PBEsol, and corrected for its size, with the 4f electrons of Gd held in the core, as many as Gd³⁺ has", "program": "VASP 6.6.1, with our DFT code for the band gap and the permittivities, and pydefect 0.10.1 for the correction", "known_error": "This sort of defect wasn't checked systematically, but donors' levels deeper than 0.1 eV were 0.3 eV from measured ones on average, and anion vacancies' 0.5 eV; any level at which the 4f shell of Gd gains or loses an electron is missing, and so is any charge that needs one."}, "notes": ["Charges from +1 to −1 were calculated, in a supercell of 49 atoms whose images lie 9.8 Å apart. There, at one mean-value k-point, away from Γ, VASP relaxed ten defect structures with PBEsol, and then, with r²SCAN+rVV10, the best at each charge that the defect held. A relaxation stops, often at its first step in the second functional, once it is predicted to gain under 4 meV more in the first or 8 meV in the second, and that gain is counted. One that runs out of steps may have up to 50 meV left. The size correction (after Kumagai and Oba) uses a static permittivity of 5.8 to 8.6 by axis.", "This Gd has its usual valence at a charge of +1, so at −1 the last electrons may be trapped on the host's atoms beside it. Only the nearest neighbours are listed, so longer bonds may be left out.", "The remaining notes are on the crystal's structure and ground state.", "The gap in r²SCAN+rVV10 is typically 20 to 30% too narrow, by our tests."], "caution": "Some of these results are doubtful; see the notes after them.", "structure": {"cell": {"a": 3.685, "c": 36.643}, "sites": [["Mg", "3a", 0, 0, 0], ["Al", "6c", 0, 0, 0.2369], ["S", "6c", 0, 0, 0.1224], ["S", "6c", 0, 0, 0.2957]], "relaxed_in": "r²SCAN+rVV10", "starting_structure": "a calculated one from the Materials Project"}, "values": {"host_band_gap_eV": 2.98, "stable_charges": [1, -1], "transition_levels": [{"charges": "+1/-1", "above_valence_band_eV": 2.52, "below_conduction_band_eV": 0.46}]}, "ground_state": {"method": "r²SCAN+rVV10", "program": "our DFT code", "energy_above_hull_meV_per_atom": 38, "magnetic_order": "none"}, "notes_on_the_results": {"notes": ["VASP then ran HSE06 on three of the defect's structures and on the perfect cell, with the atoms held. Those are the states that were stable in r²SCAN or might become so, and the hybrid hasn't tested any other charge. The valence-band top is the perfect cell's highest level, moved by r²SCAN's step from its k-point to the true top, and the gap of 3.0 eV is HSE06's by our DFT code.", "As the Fermi level rises through the gap, the defect's charge goes from +1 to −1. (+1/−1) lies 2.52 eV above the valence-band top and 0.46 eV below the conduction-band bottom. It takes more than one electron at once (negative U), and there the charge 0 lies 0.35 eV higher.", "Counting from the valence-band top, the study from r²SCAN+rVV10's energies, in the same gap, has (+1/−1) at 2.54 eV.", "At a charge of +1, it has 6 S at 2.68 Å, where Mg had 6 S at 2.54 Å. At a charge of −1, it has 6 S at 2.65 to 2.72 Å, where Mg had 6 S at 2.54 Å.", "The 4f electrons of Gd are held in the core, so any band edge, level or trapping that they would bring is left out. Not every starting structure settled in the search for a distortion that traps an electron at a charge of +1, so a lower state at a charge of 0 may have been missed. At a charge of −1 the extra electrons spread widely from each of the search's usual starting structures that settled in PBEsol, whose conduction band lies too low. So three distorted starting structures were relaxed again at a k-point where that band lies 0.21 eV higher. The lowest structure that kept those electrons localised was relaxed in r²SCAN+rVV10 at the usual k-point, and kept them there too.", "HSE06 often makes so wide a gap too narrow, by a few tenths of an eV or, in the widest, by over 2 eV, so levels may lie further from one edge or both than is given, and one just inside the true gap may be missed.", "The remaining notes are on the crystal's structure and ground state.", "The crystal lies 38 meV per atom above another structure of this formula, a measured one (COD 1536643) in space group Pnma."]}, "run_times": {"this_property": ["Our DFT code, r²SCAN single point, 2 runs (7 atoms): 4 s (100 k-points) and 5 s (256 k-points) on 4 vCPUs (AMD EPYC).", "Our DFT code, r²SCAN single point with band energies, 2 runs (7 atoms, 100 k-points): 4 s (bands at 19 k-points) and 5 s (bands at 59 k-points) on 4 vCPUs (AMD EPYC).", "Our DFT code, HSE06 single point with band energies (7 atoms, 100 k-points, bands at 2 k-points): 28 s on 16 vCPUs (AMD EPYC).", "Our DFT code, r²SCAN single point with band energies (7 atoms, 128 k-points, bands at 4 k-points): 8 s on 4 vCPUs (AMD EPYC).", "Our DFT code, r²SCAN DFPT Γ-point phonons, permittivity and Born charges with their ground state (7 atoms, 121 k-points, further k-points of its own for the field's response): 15 s on 16 vCPUs (AMD EPYC).", "pydefect, finite-size charge corrections, 18 runs: 2 to 3 s each on 4 vCPUs (AMD EPYC), summing to 39 s.", "Its runs, timed or not, include those on the perfect crystal, and the semilocal search for the defect's structures."]}}